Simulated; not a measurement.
{"formula": "BiAsS3", "space_group": "Pnma", "property": "band gap", "method": {"name": "HSE06, without phonons or spin–orbit coupling, but for the values that name the coupling", "program": "dft", "known_error": "In our tests on 150 semiconductors to which it gave 1 to 4 eV, HSE06 missed the measured gap by 0.3 eV on average, and was up to about 1 eV too narrow in ionic ones."}, "notes": ["HSE06's band edges were sought on its k-mesh, at points where the ground state's bands lie at or near their edges, and where its own levels pointed to a narrower gap. So a place that symmetry doesn't fix is usually taken from those bands, and is only rough.", "The change that spin–orbit coupling makes to the gap is from HSE06 made self-consistent with it.", "In our tests on 16 gaps under 4 eV, HSE06 with the coupling was 0.2 eV narrower than measured on average, and it can be 1 eV narrower in an ionic crystal.", "Coordinates of k are in the reciprocal axes of the conventional cell."], "structure": {"cell": {"a": 9.406, "b": 3.783, "c": 13.197}, "sites": [["Bi", "4c", 0.0041, 0.25, 0.1391], ["As", "4c", 0.1549, 0.25, 0.5696], ["S", "4c", 0.1611, 0.25, 0.973], ["S", "4c", 0.3028, 0.25, 0.7099], ["S", "4c", 0.4859, 0.25, 0.1263]], "relaxed_in": "r²SCAN+rVV10", "starting_structure": "a calculated one from the Alexandria database"}, "values": {"band_gap_eV": 1.41, "gap_type": "indirect", "valence_top_at": "near k = (0, 0.17, 0)", "conduction_bottom_at": "near k = (0.44, 0, 0)", "least_direct_gap_eV": 1.46, "least_direct_gap_at": "near k = (0.39, 0, 0)", "band_gap_with_spin_orbit_eV": 1.29, "least_direct_gap_with_spin_orbit_eV": 1.34}, "ground_state": {"method": "r²SCAN+rVV10", "program": "dft", "energy_above_hull_meV_per_atom": 49, "band_gap_eV": 1.01, "band_gap_with_spin_orbit_eV": 0.9, "magnetic_order": "none"}, "run_times": {"this_property": ["HSE06 single point with band energies (20 atoms, 32 k-points, bands at 7 k-points): 34 s on 32 vCPUs (AMD EPYC).", "HSE06 single point with band energies (20 atoms, 10 k-points, bands at 3 k-points): 26 s on 16 vCPUs (AMD EPYC).", "HSE06+SOC single point with band energies (20 atoms, 10 k-points, bands at 3 k-points): 1.8 min on 32 vCPUs (AMD EPYC).", "Together these used 84 vCPU-minutes."]}}